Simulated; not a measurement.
{"formula": "Y4PdGe8", "space_group": "Pmm2", "property": "Bader charges", "method": {"name": "r²SCAN, with Bader's analysis of the density", "program": "our DFT code", "known_error": "In our tests on over 100 crystals, our DFT code's and VASP's mean charges of an element differed by 0.01 e in the median, and by about 0.3 e at most, in perchlorates, where our DFT code's match a calculation with all the electrons."}, "notes": ["Sites are numbered by element in the order of the structure's list, and are given only where an element's atoms differ by 0.05 e or more.", "A Bader charge is not an oxidation state: in a salt it's usually smaller, and in an alloy it also counts how the atoms share the space.", "Our own script averages the atoms' charges, and gives any maximum of the density on a bond between two like atoms of a non-metal or metalloid to those atoms.", "Electrons between the atoms, as in an electride, count as an atom's unless the density has a maximum there."], "structure": {"cell": {"a": 3.952, "b": 4.049, "c": 16.918}, "sites": [["Y", "1a", 0, 0, 0], ["Y", "1b", 0, 0.5, 0.4867], ["Y", "1c", 0.5, 0, 0.2094], ["Y", "1d", 0.5, 0.5, 0.6993], ["Pd", "1a", 0, 0, 0.7753], ["Ge", "1a", 0, 0, 0.3516], ["Ge", "1a", 0, 0, 0.6316], ["Ge", "1b", 0, 0.5, 0.1544], ["Ge", "1b", 0, 0.5, 0.8658], ["Ge", "1c", 0.5, 0, 0.5403], ["Ge", "1c", 0.5, 0, 0.8663], ["Ge", "1d", 0.5, 0.5, 0.0612], ["Ge", "1d", 0.5, 0.5, 0.3447]], "relaxed_in": "r²SCAN", "starting_structure": "a calculated one from the Alexandria database"}, "values": {"mean_charges_e": {"Y": 1.67, "Pd": -0.98, "Ge": -0.71}, "charges_of_unlike_sites_e": {"Y1": 1.67, "Y2": 1.63, "Y3": 1.64, "Y4": 1.74, "Ge1": -0.66, "Ge2": -0.88, "Ge3": -0.95, "Ge4": -0.34, "Ge5": -0.89, "Ge6": -0.32, "Ge7": -1.0, "Ge8": -0.67}, "mean_basin_volumes_Å3": {"Y": 15.7, "Pd": 20.2, "Ge": 23.4}}, "ground_state": {"method": "r²SCAN", "program": "our DFT code", "energy_above_hull_meV_per_atom": 51, "magnetic_order": "none"}, "run_times": {"this_property": ["Our DFT code, r²SCAN single point with Bader charges (13 atoms, 324 k-points): 27 s on 16 vCPUs (Intel Xeon)."]}}